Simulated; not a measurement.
{"formula": "HfZr3O8", "space_group": "I-42m", "property": "point defect", "of": {"defect": "Nb on Hf's site"}, "method": {"name": "r²SCAN supercell at one k-point, searched from several starting structures in PBEsol, relaxed in VASP, given its energies by single points in our DFT code, corrected for its size, and set against HSE06's band edges, with VASP's changes of energy in a larger supercell of 144 atoms", "program": "VASP 6.6.1 for the supercells' structures, with our DFT code for their energies, our DFT code for the band edges and the permittivity, and pydefect 0.10.1 for the correction", "known_error": "Twenty donors' levels were 0.15 eV from measured ones on average, but the seven deeper than 0.1 eV were 0.4 off and the worst 1.4; formation energies were 0.5 eV off for Schottky and Frenkel pairs, nearly all in halides, and a like calculation of neutral oxygen vacancies was 0.8 eV off; those tests had no larger supercell. All those tests but the oxygen vacancies' had VASP's energies for the supercells, and not our DFT code's. The cells weren't relaxed again in our DFT code, which would usually change the energies only slightly. A capture's relaxation and emission peak are more sensitive to that."}, "notes": ["Charges from +1 to −1 were calculated, in a supercell of 60 atoms whose images lie 9.6 Å apart. There, at one mean-value k-point, away from Γ, VASP relaxed ten defect structures with PBEsol, and then, with r²SCAN, the best at each charge that the defect held. A relaxation stops, often at its first step in the second functional, once it is predicted to gain under 4 meV more in the first or 8 meV in the second, and that gain is counted. One that runs out of steps may have up to 50 meV left. The size correction (after Kumagai and Oba) uses a static permittivity of 18 to 86 by axis.", "Where Nb has a partly filled d or f shell, its levels are less sure, since r²SCAN misplaces such a shell.", "Each charge's spin was chosen in PBEsol, at a k-point that splits degenerate levels, so a higher one may be the true one. Only the nearest neighbours are listed, so longer bonds may be left out. HSE06 often makes so wide a gap too narrow, by a few tenths of an eV or, in the widest, by over 2 eV, so levels may lie further from one edge or both than is given, and one just inside the true gap may be missed. The edges' error also passes into the formation energies of charged states, and of those with a shallow or localised carrier.", "The remaining notes are on the crystal's structure and ground state.", "The gap in r²SCAN is typically 20 to 30% too narrow, by our tests."], "caution": "Some of these results are doubtful; see the notes after them.", "values": {"host_band_gap_eV": 5.83, "stable_charges": [1, 0, -1], "transition_levels": [{"charges": "+1/0", "above_valence_band_eV": 4.27, "below_conduction_band_eV": 1.56}, {"charges": "0/-1", "above_valence_band_eV": 4.63, "below_conduction_band_eV": 1.2}], "formation_energy_with_fermi_level_at_valence_band_top_eV": {"+1": -3.85, "0": 0.42, "-1": 5.05}, "formation_energy_with_fermi_level_in_mid_gap_eV": -0.94, "growth_for_these_energies": {"favours_the_defect": "most", "chemical_potentials_from_elements_at_0_K_eV": {"Nb": -1.34, "Hf": -4.36}, "in_equilibrium_with": ["the phases into which the crystal would decompose, in its place", "solid ZrO₂ from the Materials Project", "solid NbO₂ from the Materials Project"]}, "unpaired_electrons": {"+1": 0, "0": 1, "-1": 2}, "capture_of_a_carrier": {"charge_before": 0, "captures": "hole", "zero_phonon_line_eV": 4.27, "relaxation_energy_eV": null, "mean_phonon_energy_meV": null, "huang_rhys_factor": null, "classical_barrier_to_nonradiative_capture_eV": null, "emission_peak_if_radiative_eV": null, "emission_width_at_300_K_eV": null}}, "structure": {"cell": {"a": 5.084, "c": 10.444}, "sites": [["Hf", "2a", 0, 0, 0], ["Zr", "2b", 0, 0, 0.5], ["Zr", "4d", 0, 0.5, 0.25], ["O", "8i", 0.2487, 0.2487, 0.098], ["O", "8i", 0.2501, 0.2501, 0.8487]], "relaxed_in": "r²SCAN", "starting_structure": "an ordered model of a disordered alloy, made by putting other elements into a structure from the Materials Project or the Crystallography Open Database and relaxing it with the learned potential PET-OMat"}, "ground_state": {"method": "r²SCAN", "program": "our DFT code", "energy_above_hull_meV_per_atom": 32, "magnetic_order": "none"}, "notes_on_the_results": {"notes": ["Aligned by the mean electrostatic potential, HSE06's valence-band top lies 0.71 eV below r²SCAN's, and its conduction-band bottom 0.41 eV above r²SCAN's, whose gap is 4.71 eV with the supercell's settings. These values leave out spin–orbit coupling, which hardly changes the ground state's gap. Unless it is said below, a deep level stays put while those edges move, so its depth changes by that edge's shift.", "The formation energies and levels are from single points in our DFT code with r²SCAN, at the same k-point, on the structures that VASP relaxed: the perfect cell's and the defect's at charges of +1, 0 and −1. The elements' energies are our DFT code's too, as the chemical potentials are. The structures, the spins, the orbitals that decide which states count, the changes in the larger supercell and the relaxation that follows a capture are VASP's. So are r²SCAN's own gap and band edges above, and the energy by which the perfect crystal traps a carrier, which therefore compares only roughly with the energies here.", "With r²SCAN, VASP also relaxed the states that are stable or nearly so in a larger supercell, of 144 atoms whose images lie 12.0 Å apart, and corrected them likewise. That changed their energies by +0.01 eV at +1, −0.01 eV at 0 and +0.04 eV at −1. The results include those changes, while the structures, the relaxation that follows a capture and any other state's energy are the first cell's. Counting from the valence-band top, the first cell alone gave (+1/0) at 4.29 eV; (0/−1) at 4.59 eV.", "At a charge of +1, it has 8 O at 1.93 to 2.48 Å, where Hf had 8 O at 2.06 to 2.39 Å. At a charge of 0, with one unpaired electron and 92% of the atoms' spin on one Nb, it has 8 O at 2.02 to 2.47 Å, where Hf had 8 O at 2.06 to 2.39 Å. At a charge of −1, with two unpaired electrons and 91% of the atoms' spin on one Nb, it has 8 O at 2.15 to 2.43 Å, where Hf had 8 O at 2.06 to 2.39 Å.", "These energies put the crystal 32 meV per atom above its competing phases of other formulas, so it is taken as level with them, which narrows the chemical potentials' range or fixes them.", "At a charge of 0 the defect can capture a hole from the valence-band top, which frees 4.27 eV. The energy that the atoms then give to phonons is too sensitive to the small forces that were left on the initial structure, so it isn't given, and nor is what follows from it. Any error in HSE06's gap passes into these energies. The hole is taken from its band's edge, though by this method it first traps itself in this crystal, by 0.64 eV, which would lower the zero-phonon line by as much.", "O₂ is taken as no richer than at 1000 K and 1 bar, and all else is at 0 K. With the Fermi level less than 3.85 eV above the valence-band top, or less than 0.78 eV below the conduction-band bottom, its energy is below zero, so it would form until it had pushed the Fermi level back."]}, "run_times": {"this_property": ["Our DFT code, HSE06 single point with band energies (12 atoms, 75 k-points, bands at 7 k-points): 78 s on 16 vCPUs (AMD EPYC).", "Our DFT code, r²SCAN single point with band energies (12 atoms, 147 k-points, bands at 4 k-points): 10 s on 4 vCPUs (AMD EPYC).", "Our DFT code, r²SCAN DFPT Γ-point phonons, permittivity and Born charges with their ground state (12 atoms, 75 k-points, 75-point k-mesh for the density and further k-points of its own for the field's response): 21 s on 16 vCPUs (AMD EPYC).", "pydefect, finite-size charge corrections, 13 runs: 2 to 3 s each on 4 vCPUs (AMD EPYC), summing to 27 s.", "Our DFT code, r²SCAN single point, 4 runs (60 atoms, 1 k-point): from 16 s (charged cell) to 37 s (spin-polarised) on 4 vCPUs (Intel Xeon), summing to 1.8 min.", "Its runs, timed or not, include those on the perfect crystal, and any on an element, but not those behind its hull of competing phases."]}}